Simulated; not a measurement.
{"material": "P4₂/mnm RuO₂(110) on I4₁/amd WB(001)", "family": "joints between two conductors", "design": {"substrate": "WB", "film": "RuO2", "fit": 1}, "method": "One abrupt interface between two stoichiometric slabs in vacuum, at 0 K, with the film strained to the substrate. Indices are on the axes of each space group's standard setting. Each crystal was relaxed beforehand in r²SCAN+rVV10 in VASP. The learned potential PET-MAD ranked its faces and endings, and with D3 chose the arrangement, and but for magnetic metals and some other magnets set the film's thinning and inner displacements and each slab's far face, which DFT holds as they are. r²SCAN+rVV10 in our DFT code (PAW, 480 eV, dipole correction) relaxed up to 6 Å on each side of the interface, and the same atoms of each slab alone, for up to three pairs of endings. The values are those of the pair with the highest work of separation less the cost of its two cuts, which is the potential's less what the bare slabs gain in DFT.", "check_against_measurements": {"summary": "The works were compared with published values for 30 pairs. The 6 pairs of solid elements, whose values rest on estimated surface energies, were 0.27 J/m² off (root mean square), but the 24 of a metal on a carbide, nitride or boride, mostly measured as liquid drops and then raised by 28% (the median by which the solid metals' calculated surface energies exceed their liquids' measured surface tensions), were 1.3 J/m² too high on average, and their differences hardly beat predicting none (1.15 against 1.26 J/m²). The work functions of 41 faces, nearly all of elements, were 0.31 eV off, and 0.11 eV too low on average. Works between other compounds, and the distance, are unchecked. About a fifth of the library was added after this comparison: most of its magnets, ordered alloys and semimetals, every crystal of over 24 atoms, and those with Pr, Nd or a noble gas.", "properties": {"work of separation": {"bar": "missed, with an error in a change of 1.18 J/m², against a bar of 0.45 and 1.44 for predicting no change", "least_change_taken_as_resolved": "1.45 J/m²"}, "contact potential": {"bar": "missed, with an error in a change of 0.41 eV, against a bar of 0.30 and 0.82 for predicting no change", "least_change_taken_as_resolved": "0.45 eV"}}}, "warnings": ["Nothing tests how far the two crystals would react in time, or whether this interface could be grown. Other faces, endings or oxygen contents can give very different values."], "substrate": {"formula": "WB", "space_group": "I4_1/amd", "lattice_lengths_A": [3.123, 3.123, 16.836], "face": "(001)", "cells_in_the_ending": 1, "outer_planes_before_relaxing": "B, W at 0.7 Å, W at 2.5 Å", "on_the_relaxed_bare_face": "each element's outermost atom lies at a depth of 0.0 Å for B and 0.5 Å for W", "bare_work_function_eV": 4.67}, "film": {"formula": "RuO2", "space_group": "P4_2/mnm", "lattice_lengths_A": [4.469, 4.469, 3.11], "face": "(110)", "cells_in_the_ending": 1, "outer_planes_before_relaxing": "O, Ru₂O₂ at 1.2 Å, O at 2.5 Å", "on_the_relaxed_bare_face": "each element's outermost atom lies at a depth of 0.0 Å for O and 1.1 Å for Ru", "note": "The lattice lengths are the unstrained crystal's, and the bare levels the strained film's.", "bare_work_function_eV": 5.45}, "fit": "1 cell of RuO₂(110) on 2 of WB(001), with [001] along [010], in 19.5 Å² and 48 atoms; the film is strained by +0.4% and −1.1% in the plane and +0.1% along its normal", "values": {"work_of_separation_J_per_m2": 2.85, "shortest_distance_across_A": 1.39, "contact_potential_eV": 0.78}, "standard_errors": {}, "definitions": {"work_of_separation_J_per_m2": "The energy to part the interface into two relaxed slabs, with the film still strained.", "shortest_distance_across_A": "The shortest distance between an atom of the substrate and one of the film.", "contact_potential_eV": "The film's work function less the substrate's, on the bare faces that join."}, "search": ["the learned potential PET-MAD, with D3's dispersion, relaxed 32 placings, and has a work of separation of 2.53 J/m² for this one", "WB ends, before relaxing and in one cell of its face, in B, W at 0.7 Å, W at 2.5 Å", "RuO₂ ends, before relaxing and in one cell of its face, in O, Ru₂O₂ at 1.2 Å, O at 2.5 Å"], "other_endings": [], "bonding": "shortest distance across 1.39 Å (O–B, the film's atom first); contacts within 1.17 times their covalent radii and 0.7 Å of both atoms' shortest: O–B 5.1 per nm² at 1.39 Å, O–W 5.1 per nm² at 2.13 Å, Ru–B 5.1 per nm² at 2.25 Å, Ru–W 5.1 per nm² at 3.32 Å", "structure": {"cell_A": [[3.123, 0.0, 0.0], [0.0, 6.247, 0.0], [0.0, 0.0, 38.4]], "symbols": "B W W B B W W B B W W B B W W B B W W B B W W B O Ru Ru O O O O Ru Ru O O O O Ru Ru O O O O Ru Ru O O O", "substrate_atoms": 24, "positions_from_the_learned_potential_A": [[1.56, 3.12, 7.14], [3.12, 1.56, 7.63], [1.56, 3.12, 9.45], [3.12, 1.56, 10.08], [1.56, 1.56, 11.16], [3.12, 6.25, 11.86], [1.56, 1.57, 13.65], [3.12, 3.13, 14.34], [3.12, 1.57, 15.39], [1.56, 6.21, 16.05], [0.05, 1.53, 17.76], [1.55, 6.18, 18.31], [1.56, 6.25, 7.14], [3.12, 4.68, 7.63], [1.56, 6.24, 9.45], [3.12, 4.68, 10.08], [1.56, 4.68, 11.16], [3.12, 3.12, 11.86], [1.56, 4.68, 13.62], [0.0, 6.24, 14.33], [0.0, 4.68, 15.36], [1.56, 3.16, 16.08], [3.09, 4.59, 18.14], [1.56, 3.04, 18.39], [1.45, 4.08, 31.26], [1.46, 0.96, 29.99], [3.02, 4.08, 30.17], [3.02, 2.14, 30.13], [3.02, 6.02, 30.13], [1.46, 4.08, 28.88], [1.46, 0.96, 28.12], [1.46, 4.08, 26.94], [3.02, 0.96, 26.91], [3.02, 5.28, 26.93], [3.02, 2.88, 26.92], [1.46, 0.96, 25.7], [1.46, 4.08, 24.99], [1.45, 0.94, 23.8], [3.02, 4.08, 23.72], [3.02, 2.16, 23.74], [3.02, 5.99, 23.8], [1.46, 4.13, 22.48], [1.44, 0.79, 21.89], [1.48, 3.85, 20.42], [3.0, 0.83, 20.73], [3.04, 5.13, 20.15], [3.04, 2.73, 20.83], [1.42, 0.75, 19.43]], "relaxed_positions_A": [[1.56, 3.12, 7.14], [3.12, 1.56, 7.63], [1.56, 3.12, 9.45], [3.12, 1.56, 10.08], [1.56, 1.56, 11.16], [3.12, 6.25, 11.86], [1.56, 1.55, 13.65], [3.12, 3.13, 14.33], [3.12, 1.58, 15.39], [1.56, 6.24, 16.07], [0.0, 1.59, 17.75], [1.57, 6.25, 18.41], [1.56, 6.25, 7.14], [3.12, 4.68, 7.63], [1.56, 6.24, 9.45], [3.12, 4.68, 10.08], [1.56, 4.68, 11.16], [3.12, 3.12, 11.86], [1.56, 4.7, 13.63], [0.0, 6.25, 14.35], [0.0, 4.7, 15.38], [1.56, 3.17, 16.07], [3.13, 4.65, 18.05], [1.56, 3.07, 18.35], [1.57, 3.72, 31.41], [1.58, 0.6, 30.14], [3.14, 3.72, 30.31], [3.14, 1.78, 30.28], [3.14, 5.66, 30.28], [1.58, 3.72, 29.03], [1.58, 0.6, 28.27], [1.58, 3.72, 27.09], [3.14, 0.6, 27.06], [3.14, 4.92, 27.07], [3.14, 2.52, 27.07], [1.58, 0.6, 25.84], [1.58, 3.72, 25.14], [1.58, 0.59, 23.96], [3.14, 3.72, 23.84], [3.14, 1.81, 23.91], [3.14, 5.62, 23.95], [1.58, 3.76, 22.6], [1.58, 0.49, 22.06], [1.57, 3.62, 20.53], [3.14, 0.58, 20.91], [3.14, 4.9, 20.17], [3.14, 2.46, 20.86], [1.58, 0.62, 19.65]], "largest_force_eV_per_A": 0.076}, "run_times": ["structure search with the learned potential PET-MAD and D3 (48 atoms): 120 s on 16 vCPUs (AMD EPYC).", "r²SCAN+rVV10 relaxation of a slab in our DFT code, 3 runs (24 to 48 atoms): 40 to 452 s each on 16 vCPUs (Intel Xeon).", "r²SCAN+rVV10 single point of a slab in our DFT code, 3 runs (24 to 48 atoms): 15 to 156 s each on 16 vCPUs (AMD EPYC, Intel Xeon)."]}